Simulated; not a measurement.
{"formula": "RbTlCu2Cl4", "space_group": "I222", "property": "relaxed structure and formation energy", "method": {"name": "r²SCAN+rVV10", "program": "our DFT code"}, "notes": ["A learned potential took the relaxation's first steps, and DFT finished it. No distortion of lower symmetry was looked for, except any that an order of spins or orbitals brings, so the crystal may be unstable against one.", "The values with spin–orbit coupling rest on a further run, with no atom moved. All the others leave it out. In our tests on six compounds, our DFT code and VASP differed by 0.01 eV per atom on average in the coupling's effect on the formation energy.", "The hull is built from a list of measured and predicted phases of these elements, in the same method. Most of those were relaxed by a learned potential and then loosely by DFT, which in a few left the potential's cell as it was.", "In our tests the cohesive energies of 22 transition metals missed by 0.4 eV per atom on average, and a compound carries its elements' errors in proportion.", "Without spin–orbit coupling, which lowers free atoms of Tl, Pb, Bi and Po, the cohesive energy is too high.", "The formation energy is relative to bcc Rb, hcp Tl, fcc Cu and Cl₂ molecules.", "Our list of phases has no other structure of this formula, so none was compared.", "r²SCAN binds monovalent Cu in halides too weakly against divalent Cu and the metal, by 0.3 to 0.5 eV for each Cu atom in our tests against measurement. So it makes the real CuCl, CuBr and CuI unstable, and halides with less Cu too stable.", "r²SCAN+rVV10 puts Cu's and Ag's filled d levels too high, so such a compound's gap is typically 1 to 2 eV too narrow, and can close.", "With spin–orbit coupling a gap in r²SCAN+rVV10 is usually too narrow, so it needn't be nearer the real one than the gap without."], "values": {"formation_energy_eV_per_atom": -1.171, "energy_above_hull_meV_per_atom": 39, "cohesive_energy_eV_per_atom": 3.26, "band_gap_eV": 2.78, "gap_is_direct": false, "least_direct_gap_eV": 3.16, "density_g_per_cm3": 4.38, "volume_Å3_per_atom": 26.48, "magnetic_order": "none", "formation_energy_with_spin_orbit_eV_per_atom": -1.148, "band_gap_with_spin_orbit_eV": 2.38, "least_direct_gap_with_spin_orbit_eV": 2.4, "dimensions_of_bonding": 3, "is_polar": false, "nearest_neighbours_Å": {"Cu–Cl": 2.12, "Tl–Cl": 3.17, "Rb–Cl": 3.22}, "neighbours": {"Rb": "8 Cl (4 at 3.22 and 4 at 3.38 Å) and 2 Tl at 3.78 Å", "Tl": "8 Cl (4 at 3.17 and 4 at 3.43 Å) and 2 Rb at 3.78 Å", "Cu": "2 Cl at 2.12 Å (162° apart) and 1 Cu at 2.77 Å", "Cl": "1 Cu at 2.12 Å, 2 Tl at 3.17 and 3.43 Å and 2 Rb at 3.22 and 3.38 Å"}, "shortest_distances_of_other_pairs_Å": {"Tl–Cu": 3.96}, "lowest_mixture_of_other_formulas": [{"formula": "RbCuCl3", "space_group": "I4/mcm", "share_of_atoms": 0.625, "formation_energy_eV_per_atom": -1.451, "structure_is_from": "the Materials Project"}, {"formula": "TlCl", "space_group": "Pm-3m", "share_of_atoms": 0.25, "formation_energy_eV_per_atom": -1.214, "structure_is_from": "the Materials Project"}, {"formula": "Cu", "share_of_atoms": 0.125}], "energy_above_that_mixture_meV_per_atom": 39}, "structure": {"cell": {"a": 7.411, "b": 7.558, "c": 7.564}, "sites": [["Rb", "2a", 0, 0, 0], ["Tl", "2c", 0, 0, 0.5], ["Cu", "4j", 0, 0.5, 0.1831], ["Cl", "8k", 0.1996, 0.3037, 0.7742]], "relaxed_in": "r²SCAN+rVV10", "before_relaxation": {"source": "a calculated one from the Alexandria database", "space_group": "I222", "cell": {"a": 7.568, "b": 7.804, "c": 8.188}, "sites": [["Rb", "2a", 0, 0, 0], ["Tl", "2c", 0, 0, 0.5], ["Cu", "4j", 0, 0.5, 0.1808], ["Cl", "8k", 0.1996, 0.3108, 0.7894]]}}, "notes_on_the_results": {"notes": ["Through its 8 Cl, Tl shares corners with 8 Tl. That count leaves out Rb and Cu.", "No moments survive from a start with parallel spins.", "The band gap is indirect, from the zone-boundary point k = (0, 0, 1) to Γ. The least direct gap lies at a point near k = (0.17, 0, 0.73). Here k is in the reciprocal axes of the conventional cell."], "on_the_method": {"known_error": "On compounds with a large volume per atom in our tests, it missed measured formation enthalpies by 0.06 eV per atom and volumes by 1.7% on average. Its competing phases and elements may have used any of our builds. Put on one zero, their energies agreed within 0.13 meV per atom in nine of ten, but about one magnetic run in fifty ended in another state."}}, "run_times": {"relaxation_and_ground_state": ["The learned potential PET-MAD, first guess at the structure, which DFT may not use (8 atoms): 16 s on 4 vCPUs (Intel Xeon).", "Our DFT code, r²SCAN+rVV10 single point, 3 runs (8 atoms): from 8 s (3×3×3 k-mesh) to 15 s (192 k-points) on 4 vCPUs, summing to 38 s.", "Our DFT code, r²SCAN+rVV10 relaxation (8 atoms, 45 k-points, 5 steps): 17 s on 4 vCPUs (AMD EPYC).", "Our DFT code, r²SCAN+rVV10 single point with band energies, 3 runs (8 atoms, 45 k-points): from 9 s (bands at 15 k-points) to 24 s (bands at 51 k-points) on 4 vCPUs (Intel Xeon), summing to 50 s.", "Our DFT code, r²SCAN+rVV10+SOC single point with band energies, 2 runs (8 atoms, 3×3×3 k-mesh): 7 s (with a search for the band edges over many further k-points) and 9 s (bands at 12 k-points) on 16 vCPUs (AMD EPYC).", "Together these used 12 vCPU-minutes."]}}